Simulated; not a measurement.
{"subject": "Segregation of Re to the coincidence interface of Mo(110) with Ti(0001)", "series": ["Guests at the coincidence interface of Mo(110) with Ti(0001), in which the guest changes", "Re at the interfaces of Mo (bcc), in which the other material or the faces that meet changes"], "method": "Plane-wave PAW r²SCAN, at a cutoff of 450 eV, with no spin–orbit coupling, zero-point energy or entropy. The periodic cell has 146 sites and one guest for every 1.05 nm² of the interface, 7.7 Å from its images. Its size is fixed, and its second interface, whose atoms are held, is 13.4 Å away across the Mo. The learned potential PET-MAD proposed forms at the interface from 45 starts. r²SCAN relaxed 9 of those forms, mostly the likeliest to be lowest. The perfect crystal, in a cell of 128 sites, was searched likewise. The starts had the guest both on sites and in holes, and an atom that it replaces goes to the perfect crystal. A guest beside a vacancy wasn't tried, and a large one may lie lower there. Nor was it tried on the sites of the Ti or inside that, where it may lie lower. Relaxations ran to 0.015 eV/Å, looser than the program's default, on 3 k-points with a Gaussian smearing of 0.25 eV. Each energy is a single point on 24 k-points, at a smearing of 0.15 eV, with a search for lower electronic states, extrapolated to no smearing. In those the program solves a few k-points and interpolates to the rest, which isn't its default, and the search's trials take a coarser mesh. The other cells' meshes are about as dense. The other methods are such single points on r²SCAN's lowest structures, scaled to their own volume of Mo: PBEsol (330 eV, lengths × 0.9932) and RPBE (330 eV, lengths × 1.008). Neighbours are an element's atoms up to 1.25 times as far as its nearest. A Bader charge is left out where the program warned that the basins are ill-defined. A segregation energy is a form's energy less that of the guest's lowest form in the perfect crystal, so a negative one means that the interface binds it. Whether the guest would dissolve or precipitate isn't tested.", "known_errors": "In our tests on 6 cases at interfaces, twice the area moved the lowest segregation energy by 0.04 eV on average (8% of the mean size, and at most 0.11 eV), and the change in the work of separation by 0.07 eV on average (8% of the mean size, and at most 0.18 eV). Harder searches on other potentials found a form over 0.05 eV lower, in the bulk or at the interface, in none of 20 random cases, and on the faces in 4 of 20. None of those tests had a compound wire or SiO2. ", "lab_check": "Too few measurements could be compared to pass or fail our segregation energies at interfaces. Against the only one, a loosely measured enthalpy at Al's interface with Al₂O₃, r²SCAN bound the guest too weakly, by 57% of the measured size.", "clean_interface": {"method": "r²SCAN", "surface_cells_of_wire_and_partner": [15, 14], "angle_between_their_shortest_lattice_vectors_deg": 0.4, "wire_strain_percent": 0, "partner_principal_strains_percent": [1.4, -0.6], "wire_thickness_A": 13.4, "partner_thickness_A": 9.2, "wire_atoms_in_a_full_layer": 15, "wire_atoms_added_at_the_interface": 0, "wires_outer_layers": [{"atoms": 15, "spacing_from_the_partners_first_layer_A": 2.27}], "pairs_across_the_interface": {"Mo-Ti": {"shortest_A": 2.65, "within_3.77_A": {"pairs_per_nm2": 53.2, "mean_A": 3.0}}}, "work_of_separation_J_m2": 4.78, "work_of_parting_one_layer_within_the_wire_J_m2": 5.77, "partner": "Every layer of it has distorted, by 0.18 to 0.34 Å.", "found_by": "learned potentials' searches over translations and the number of the wire's atoms, with the lowest forms relaxed in r²SCAN. The orientation and termination were chosen, and the interface was kept sharp."}, "doubts": ["Some of these results are doubtful; see the notes after them."], "in_the_perfect_crystal": [{"form": "in place of Mo", "r²SCAN": {"site_without_the_guest": {"neighbours": "14 Mo at a mean 2.91 Å", "Voronoi_volume_A3": 15.6}, "guest_to_neighbours_A": {"Mo": [2.72, 2.72, 2.72, 2.73, 2.73, 2.73, 2.73, 2.73, 3.14, 3.14, 3.14, 3.14, 3.14, 3.14]}, "guest_Voronoi_volume_A3": 15.6, "largest_move_of_the_host_A": 0.01, "guest_Bader_charge_e": -0.83}}], "at_the_interface": [{"form": "near a site of Ti, whose atom it has pushed into a hole, 1.1 Å from the plane, towards the Ti", "such_places_per_nm2": 0.95, "note": "The guest or the wire has displaced an atom of the other material, so the interface is no longer sharp.", "r²SCAN": {"site_without_the_guest": {"neighbours": "3 Mo at a mean 2.96 Å and 9 Ti at a mean 2.95 Å", "Voronoi_volume_A3": 17.7}, "guest_off_that_site_A": 1.08, "guest_to_neighbours_A": {"Ti": [2.57, 2.58, 2.59, 2.61, 2.65, 2.78, 3.21], "Mo": [2.67, 2.8, 3.17, 3.18]}, "guest_Voronoi_volume_A3": 15.0, "largest_move_of_the_host_but_for_the_pushed_atom_A": 1.14, "segregation_energy_eV": -1.62}}, {"form": "interstitial, 1.1 Å from the plane, towards the Ti", "such_places_per_nm2": 0.95, "r²SCAN": {"nearest_site_of_the_clean_cell_A": 1.44, "guest_to_neighbours_A": {"Ti": [2.53, 2.56, 2.59, 2.63, 2.65, 2.84], "Mo": [2.66, 2.8, 3.16, 3.16]}, "guest_Voronoi_volume_A3": 15.0, "largest_move_of_the_host_A": 1.12, "segregation_energy_eV": -1.52}}, {"form": "in place of Mo, 1.2 Å from the plane", "such_places_per_nm2": 0.95, "r²SCAN": {"site_without_the_guest": {"neighbours": "10 Mo at a mean 2.88 Å and 3 Ti at a mean 2.87 Å", "Voronoi_volume_A3": 15.6}, "guest_to_neighbours_A": {"Mo": [2.64, 2.69, 2.7, 2.71, 2.72, 2.73, 3.1, 3.11, 3.12, 3.19], "Ti": [2.65, 2.84, 3.06]}, "guest_Voronoi_volume_A3": 15.4, "largest_move_of_the_host_A": 0.08, "segregation_energy_eV": -0.38}}, {"form": "in place of Mo, 1.2 Å from the plane", "such_places_per_nm2": 0.95, "r²SCAN": {"site_without_the_guest": {"neighbours": "10 Mo at a mean 2.89 Å and 3 Ti at a mean 2.89 Å", "Voronoi_volume_A3": 15.9}, "guest_to_neighbours_A": {"Mo": [2.64, 2.68, 2.7, 2.7, 2.73, 2.73, 3.1, 3.11, 3.14, 3.19], "Ti": [2.67, 2.9, 3.01]}, "guest_Voronoi_volume_A3": 15.5, "largest_move_of_the_host_A": 0.17, "segregation_energy_eV": -0.37}}, {"form": "in place of Mo, 1.2 Å from the plane", "such_places_per_nm2": 0.95, "r²SCAN": {"site_without_the_guest": {"neighbours": "10 Mo at a mean 2.89 Å and 3 Ti at a mean 2.87 Å", "Voronoi_volume_A3": 15.7}, "guest_to_neighbours_A": {"Mo": [2.65, 2.69, 2.71, 2.71, 2.73, 2.74, 3.11, 3.11, 3.13, 3.2], "Ti": [2.65, 2.84, 3.07]}, "guest_Voronoi_volume_A3": 15.5, "largest_move_of_the_host_A": 0.11, "segregation_energy_eV": -0.35}}, {"form": "in place of Mo, 1.2 Å from the plane", "such_places_per_nm2": 0.95, "r²SCAN": {"site_without_the_guest": {"neighbours": "10 Mo at a mean 2.89 Å and 3 Ti at a mean 2.89 Å", "Voronoi_volume_A3": 15.9}, "guest_to_neighbours_A": {"Mo": [2.65, 2.68, 2.7, 2.71, 2.73, 2.73, 3.11, 3.12, 3.15, 3.2], "Ti": [2.68, 2.92, 3.01]}, "guest_Voronoi_volume_A3": 15.6, "largest_move_of_the_host_A": 0.08, "segregation_energy_eV": -0.34}}, {"form": "in place of Mo, 1.1 Å from the plane", "such_places_per_nm2": 0.95, "r²SCAN": {"site_without_the_guest": {"neighbours": "10 Mo at a mean 2.90 Å and 3 Ti at a mean 2.91 Å", "Voronoi_volume_A3": 16.2}, "guest_to_neighbours_A": {"Mo": [2.68, 2.69, 2.7, 2.71, 2.73, 2.75, 3.12, 3.12, 3.17, 3.18], "Ti": [2.72, 2.89, 3.04]}, "guest_Voronoi_volume_A3": 15.9, "largest_move_of_the_host_A": 0.14, "segregation_energy_eV": -0.33}}, {"form": "in place of Mo, 1.1 Å from the plane (the roomiest site)", "such_places_per_nm2": 0.95, "r²SCAN": {"site_without_the_guest": {"neighbours": "10 Mo at a mean 2.91 Å and 4 Ti at a mean 3.09 Å", "Voronoi_volume_A3": 16.4}, "guest_to_neighbours_A": {"Mo": [2.7, 2.7, 2.72, 2.73, 2.74, 2.75, 3.13, 3.13, 3.17, 3.19], "Ti": [2.75, 2.77, 3.36]}, "guest_Voronoi_volume_A3": 16.2, "largest_move_of_the_host_A": 0.08, "segregation_energy_eV": -0.31}}, {"form": "in place of Mo, 3.4 Å from the plane (the tightest site)", "such_places_per_nm2": 0.95, "r²SCAN": {"site_without_the_guest": {"neighbours": "14 Mo at a mean 2.90 Å", "Voronoi_volume_A3": 15.5}, "guest_to_neighbours_A": {"Mo": [2.65, 2.71, 2.72, 2.72, 2.73, 2.74, 2.74, 2.74, 3.12, 3.12, 3.13, 3.13, 3.14, 3.14]}, "guest_Voronoi_volume_A3": 15.4, "largest_move_of_the_host_A": 0.04, "segregation_energy_eV": -0.09}}], "lowest_form": {"segregation_energy_eV": {"r²SCAN": -1.52, "PBEsol": -1.7, "RPBE": -1.25}, "agreement": "The methods agree on the sign. In r²SCAN, PBEsol and RPBE the interface binds the guest. They span 0.45 eV, or 26% of the largest."}, "cohesion": {"method": "The cell is parted between its two materials by 13 Å of vacuum, with a dipole correction, and relaxed. The change in the work of separation is the guest's energy on the faces less that in its lowest form at the interface (Rice and Wang's measure), so a positive one strengthens it and a negative one embrittles it. This is ideal brittle parting, with no plasticity, and it matters only as far as the guest gathers there. r²SCAN relaxed 3 of the potential's forms on the faces. The two materials stay joined at the cell's second interface.", "lab_check": "This sort missed its lab check, of the sign of a guest's effect on adhesion. With the guest in the lowest form that counted on either face, r²SCAN (in some cases r²SCAN+rVV10) had the right sign in 12 of 13 cases where it lowers a measured adhesion, and in 6 of 11 where it raises one (3 of 11 before we found values on oxides' faces unsound, and stopped counting them). With the guest kept on the wire's face those were 9 of 13 and 9 of 11. Most of the measurements are loose, and a bare face can be far more reactive than a real one.", "doubts": ["Some of these results are doubtful; see the notes after them."], "with_the_guest_on_the_face_of_the_wire": {"form": "in place of Mo, in the outermost plane of the face of Mo", "r²SCAN": {"site_without_the_guest": {"neighbours": "10 Mo at a mean 2.87 Å"}, "guest_to_neighbours_A": {"Mo": [2.59, 2.6, 2.7, 2.7, 2.71, 2.71, 3.03, 3.03, 3.13, 3.13]}, "largest_move_of_the_host_A": 0.03, "guest_Bader_charge_e": -0.74, "change_in_work_function_eV": 0.01, "segregation_energy_eV": -0.01}, "change_in_work_of_separation_eV_per_guest": {"r²SCAN": 1.51, "PBEsol": 1.69, "RPBE": 1.22}, "at_this_coverage": {"r²SCAN": {"J_m2": 0.23, "percent_of_the_clean_work": 4.8}}, "agreement": "The methods agree on the sign. In r²SCAN, PBEsol and RPBE it raises the work of separation of the interface. They span 0.47 eV, or 28% of the largest."}, "with_the_guest_on_the_face_of_the_other_material": {"form": "added, 0.8 Å beneath the outermost plane of the face of Ti", "r²SCAN": {"guest_to_neighbours_A": {"Ti": [2.46, 2.47, 2.49, 2.53, 2.53, 2.55]}, "guest_Voronoi_volume_A3": 14.8, "largest_move_of_the_host_A": 0.87, "change_in_work_function_eV": -0.23, "segregation_energy_eV": 0.77}, "change_in_work_of_separation_eV_per_guest": {"r²SCAN": 2.29, "PBEsol": 2.03, "RPBE": 1.8}, "at_this_coverage": {"r²SCAN": {"J_m2": 0.35, "percent_of_the_clean_work": 7.3}}, "agreement": "The methods agree on the sign. In r²SCAN, PBEsol and RPBE it raises the work of this parting, which isn't the easiest. They span 0.49 eV, or 21% of the largest."}, "notes_on_the_results": {"doubts": ["In r²SCAN and RPBE, on the faces, the cell without the guest is magnetic, which may be an artefact."]}}, "structure": {"about": "The lowest form at the interface, relaxed in r²SCAN, in Å, from the guest outwards. The interface is normal to z.", "cell": [[0.0, 7.718, 0.0], [-13.643, 0.0, 0.0], [-0.46, 0.285, 22.588]], "atoms": "Re 0.00 0.00 0.00; Ti 0.90 -2.37 0.02; Ti -0.82 2.43 -0.02; Ti -2.59 -0.03 0.01; Ti 0.94 0.81 2.32; Ti 2.64 0.22 0.01; Mo -0.83 -1.20 -2.23; Mo 0.98 1.38 -2.23; Ti -0.92 -1.40 2.29; Mo 1.90 -1.17 -2.24; Mo -1.76 1.36 -2.25; Ti -1.76 -2.69 -0.03; Ti -1.93 1.29 2.35; Ti 1.82 2.80 0.03; Ti 2.01 -2.12 2.53; Ti 0.05 3.57 2.42; Ti 3.67 -2.30 0.07; Mo -3.56 -1.20 -2.22; Ti -3.52 2.59 0.03; Mo 0.08 -3.77 -2.24; Mo 0.08 0.12 -4.44; Mo 3.69 1.44 -2.20; Ti -3.84 -1.04 2.37; Ti 4.05 -0.18 2.40; Ti 3.03 2.68 2.47; Ti 0.57 -1.17 4.71; Ti -0.42 1.69 4.70; Ti -4.45 -2.53 0.03; Mo -2.65 -3.78 -2.23; Mo 2.79 -3.71 -2.20; Mo 0.99 -2.44 -4.43; Mo -2.64 0.11 -4.43; Mo -4.47 1.38 -2.21; Mo 4.61 -1.13 -2.20; Mo 2.81 0.14 -4.42; Mo -0.82 2.69 -4.44; Ti -2.33 -0.46 4.71; Ti -2.88 -3.73 2.39; Ti -5.36 0.08 0.05; Mo -1.74 -2.46 -4.45; Ti 4.59 2.82 0.04; Ti 2.67 0.83 4.67; Ti 5.49 0.22 0.04; Mo 1.91 2.71 -4.44; Ti -4.81 1.66 2.38; Ti -1.36 -3.20 4.71; Ti 1.66 3.62 4.72; Ti -3.31 2.28 4.71; Ti 3.69 -1.88 4.69; Mo 3.73 -2.43 -4.42; Mo -3.56 2.69 -4.43; Ti 5.02 -2.97 2.39; Ti 5.96 2.02 2.39; Mo -4.47 -2.45 -4.42; Mo -6.29 -1.16 -2.20; Mo -0.82 -1.15 -6.65; Ti -6.29 2.71 0.04; Ti 6.44 -2.38 0.03; Mo 1.00 1.42 -6.65; Ti -4.28 -2.70 4.70; Mo -5.38 -3.75 -2.21; Mo 4.63 2.71 -4.41; Mo 6.44 1.43 -2.20; Mo -5.38 0.12 -4.41; Mo 5.52 -3.70 -2.20; Mo 1.92 -1.15 -6.64; Mo -1.74 1.42 -6.65; Ti 0.97 0.61 6.92; Ti -5.24 0.01 4.69; Mo 5.54 0.14 -4.41; Ti -5.77 -3.37 2.38; Ti -6.74 -0.69 2.39; Ti -1.03 -1.35 7.04; Ti 4.59 3.10 4.70; Ti 5.53 0.40 4.71; Ti -2.00 1.38 7.05; Ti 2.01 -2.33 6.93; Mo 0.09 -3.73 -6.65; Mo -3.56 -1.15 -6.65; Mo 3.74 1.43 -6.64; Ti -0.05 3.53 7.01; Ti 3.03 2.47 7.00; Mo -2.65 -3.72 -6.65; Ti -3.90 -0.98 7.02; Ti 4.02 -0.35 7.03; Mo 2.83 -3.72 -6.64; Mo -4.46 1.42 -6.65; Mo -6.29 2.70 -4.41; Mo 4.64 -1.15 -6.64; Mo 6.45 -2.44 -4.41; Ti -6.20 2.71 4.69; Ti 6.49 -2.32 4.70; Ti -2.95 -3.65 7.03; Ti -4.85 1.68 7.02; Mo 0.10 0.15 -8.87; Ti 4.97 -3.08 7.03; Mo -6.28 -1.15 -6.64; Mo 1.01 -2.42 -8.86; Mo -2.63 0.14 -8.88; Mo 2.84 0.14 -8.86; Mo -0.82 2.72 -8.87; Mo -5.37 -3.72 -6.65; Mo -0.35 0.40 9.31; Mo -1.72 -2.43 -8.88; Mo 6.46 1.42 -6.64; Ti 5.93 1.95 7.02; Mo 5.55 -3.72 -6.64; Mo 1.93 2.72 -8.87; Mo 0.57 -2.14 9.29; Mo 2.38 0.48 9.28; Ti -5.80 -3.39 7.02; Ti -6.75 -0.73 7.02; Mo -3.05 0.37 9.28; Mo -2.15 -2.21 9.29; Mo -1.26 2.95 9.33; Mo 1.47 3.03 9.27; Mo 3.75 -2.43 -8.87; Mo -3.54 2.71 -8.89; Mo 3.30 -2.06 9.31; Mo -4.45 -2.43 -8.89; Mo -5.36 0.15 -8.89; Mo 4.66 2.72 -8.87; Mo 5.57 0.15 -8.88; Mo -3.97 2.97 9.26; Mo 5.11 0.54 9.28; Mo 4.21 3.11 9.31; Mo -4.88 -2.15 9.25; Mo -5.79 0.46 9.25; Mo -0.79 -1.16 -11.09; Mo 1.03 1.43 -11.05; Mo -6.26 2.73 -8.89; Mo 6.02 -2.05 9.26; Mo 6.47 -2.42 -8.88; Mo 1.93 -1.13 -11.05; Mo -1.71 1.42 -11.10; Mo 0.12 -3.73 -11.07; Mo -3.53 -1.14 -11.12; Mo 3.74 1.47 -11.08; Mo -6.71 3.07 9.25; Mo 2.83 -3.69 -11.06; Mo -2.62 -3.72 -11.11; Mo -4.44 1.44 -11.12; Mo 4.65 -1.10 -11.10; Mo -6.26 -1.12 -11.13; Mo -5.35 -3.70 -11.13; Mo 6.47 1.46 -11.12; Mo 5.56 -3.68 -11.11"}, "notes_on_the_results": {"doubts": ["A form at the interface that relaxed about 0.1 eV lower isn't counted, since in it the materials mixed.", "A form that counts at the interface moves three or more of the host's atoms by over 0.6 Å in this narrow cell, so its energy may depend on the coverage. "]}, "run_times": ["relaxations with the learned potential PET-MAD, which propose the guest's sites, 3 runs (128 to 146 atoms): 66 to 187 s each on 16 vCPUs (AMD EPYC).", "r²SCAN relaxation, 16 runs (128 to 147 atoms): 177 to 2,163 s each on 8 vCPUs (AMD EPYC, AMD EPYC 9755, Intel Xeon).", "r²SCAN single point, with a search for lower electronic states, in the DFT code, 11 runs (128 to 147 atoms): 340 to 4,605 s each on 16 vCPUs (AMD EPYC, Intel Xeon).", "r²SCAN single point, with a search for lower electronic states, in the DFT code, 2 runs (128 to 146 atoms): 40 to 49 s each on one H200.", "PBEsol stresses of the perfect crystal, for its lattice, in the DFT code (1 atoms): 5 s on 16 vCPUs (AMD EPYC).", "PBEsol single point, with a search for lower electronic states, in the DFT code, 5 runs (128 to 147 atoms): 28 to 104 s each on one H100.", "PBEsol single point, with a search for lower electronic states, in the DFT code, 2 runs (128 to 146 atoms): 19 to 21 s each on one H200.", "RPBE stresses of the perfect crystal, for its lattice, in the DFT code (1 atoms): 4 s on 16 vCPUs (AMD EPYC).", "RPBE single point, with a search for lower electronic states, in the DFT code, 2 runs (128 to 146 atoms): 21 s each on one H200.", "RPBE single point, with a search for lower electronic states, in the DFT code, 5 runs (128 to 147 atoms): 17 to 56 s each on one H100.", "r²SCAN relaxation (146 atoms): 26 s on one H200.", "r²SCAN relaxation (145 atoms): 1,237 s on 16 vCPUs (Intel Xeon).", "r²SCAN relaxation, 7 runs (145 to 147 atoms): 29 to 91 s each on one H100.", "r²SCAN single point, with a search for lower electronic states, in the DFT code, 4 runs (146 to 147 atoms): 70 to 157 s each on one H100."]}